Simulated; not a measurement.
{"material": "amorphous Hf₇₀La₂₃Al₇ oxynitride with 43% N", "nominal_atomic_percent": {"Al": 2.77, "Hf": 27.75, "La": 9.12, "N": 25.95, "O": 34.4}, "how_its_cells_were_made": "The learned potential PET-MAD-S 1.6 cooled 6 melts of about 100 atoms (starting temperature 4400 to 4500 K) at 97 to 99 K/ps, with its pressure corrected to DFT's, to 45% of their starting temperature, and then to 300 K in a few ps. VASP, in r²SCAN+rVV10 without spin, then relaxed each glass's atoms and volume at 0 K. Springs kept the hot anions from pairing. So fast a quench leaves more disorder than a real glass has, and the composition may really crystallise or unmix.", "cells": 6, "density": {"method": "The volume that VASP's r²SCAN+rVV10 gave after the learned potential's quench.", "known_error": "It was 4% from the measured density (root mean square) in 45 oxide glasses and dense films.", "g_per_cm3": 8.55}, "thermal_conductivity": {"method": "Calculated by the harmonic theory of Allen and Feldman, in r²SCAN+rVV10 without spin, by our plane-wave PAW DFT code. That relaxed each cell's atoms again at its volume, to 0.003 eV/Å, and found its force constants by perturbation theory, at 500 eV and Γ. They were interpolated to 4×4×4 wavevectors, with the long-ranged forces of the Born charges. A mode's diffusivity sums its couplings to the others by the heat flux, and we gave that sum's delta function a Gaussian's standard deviation of 1 to 1.1 meV, which is four spacings of the lower half of the modes. The modes have Bose–Einstein statistics, and the structure is frozen at every temperature. Anharmonicity, the long free paths of sound waves, any electrons' heat and a film's interfaces are left out.", "known_error": "It usually reads low, and it failed its check on films. For about 55 bulk oxide glasses at room temperature, it gave a median 0.8 of the measured value, and 0.65 to 1.1 for eight in ten. About a quarter of those were measured as diffusivities, which we multiplied by our own heat capacities. For 19 oxide and nitride films the median was 0.8 too, but that range was 0.5 to 1.6, and it predicted the changes between one laboratory's films no better than assuming none. In–Zn and In–Ga–Zn oxides read 0.45 to 0.75, and no oxide of Hf or Zr could be checked. Other temperatures are nearly unchecked, and the cold values can be much lower still, as Si₃N₄'s was at 100 K.", "numerical_tests": "In tests on three to fourteen oxide cells each, other k-points, a higher cutoff or HSE06 moved the value at 300 K by under 2%. Twice the atoms moved Al₂O₃'s by 2%, and SiO₂'s by −1 ± 8%. VASP's force constants, with our own sum, agreed within 3% in two cells.", "at_300_k_w_per_m_k": 0.733, "its_standard_error_over_the_cells": 0.02, "by_cell_at_300_k_w_per_m_k": {"1": 0.741, "2": 0.689, "3": 0.697, "4": 0.786, "5": 0.769, "6": 0.713}, "thermal_diffusivity_at_300_k_mm2_per_s": 0.321, "by_temperature_w_per_m_k": {"100 K": 0.381, "150 K": 0.51, "200 K": 0.609, "250 K": 0.681, "300 K": 0.733, "400 K": 0.797, "500 K": 0.833, "600 K": 0.855}}, "minimum_thermal_conductivity": {"method": "Cahill and Pohl's formula, for comparison, with the speeds of sound from Voigt's averages of VASP's r²SCAN+rVV10 elastic constants. For those a learned potential proposed how the ions follow a strain.", "known_error": "For about 75 oxides and nitrides, the value at 300 K was a median 1.0 times the measured one, and 0.7 to 1.6 for eight in ten. Such cells' Young's moduli average about a fifth under the measured ones, so the speeds are probably a tenth low.", "longitudinal_and_transverse_speeds_km_per_s": [4.65, 2.42], "at_300_k_w_per_m_k": 0.83, "at_high_temperature_w_per_m_k": 0.91}, "thermodynamics": {"method": "Our harmonic sums over the same r²SCAN+rVV10 modes of our DFT code, at constant volume.", "known_error": "They weren't checked against measurements. They leave out anharmonicity, expansion, the glass transition and the configurational entropy.", "heat_capacity_j_per_g_k": {"100 K": 0.122, "150 K": 0.174, "200 K": 0.215, "250 K": 0.245, "300 K": 0.267, "400 K": 0.295, "500 K": 0.311, "600 K": 0.321}, "vibrational_entropy_at_300_k_j_per_k_and_mole_of_atoms": 21.9, "zero_point_energy_mev_per_atom": 64.6}, "vibrations": {"method": "Our sums over the same harmonic r²SCAN+rVV10 modes and Allen–Feldman diffusivities of our DFT code, with the cells pooled. A participation ratio is 1 where all atoms share a mode's energy equally.", "known_error": "They weren't checked against measurements. In four cells of various glasses, VASP's wavenumbers agreed within about 5 cm⁻¹ (root mean square). So small a cell describes the lowest band poorly, and overstates a localised mode's participation ratio.", "columns": ["per cent of the modes", "their mean diffusivity in mm²/s", "per cent of the conductivity at 300 K", "their mean participation ratio at Γ", "per cent of the infrared intensity at Γ, by the Born charges of every cell"], "by_wavenumber_per_cm": {"0 to 50": [2.6, 0.675, 7.0, 0.21, 0.2], "50 to 100": [10.2, 0.437, 17.8, 0.25, 1.1], "100 to 150": [11.8, 0.364, 16.8, 0.27, 2.2], "150 to 200": [9.7, 0.289, 10.7, 0.31, 3.4], "200 to 250": [7.4, 0.198, 5.4, 0.29, 5.6], "250 to 300": [5.8, 0.221, 4.5, 0.26, 11.4], "300 to 350": [6.5, 0.29, 6.2, 0.28, 14.9], "350 to 400": [6.4, 0.324, 6.5, 0.3, 12.5], "400 to 450": [6.9, 0.331, 6.6, 0.3, 10.9], "450 to 500": [6.5, 0.311, 5.4, 0.28, 9.3], "500 to 550": [5.9, 0.276, 4.0, 0.25, 8.3], "550 to 600": [4.9, 0.287, 3.2, 0.25, 6.1], "600 to 650": [3.9, 0.272, 2.1, 0.24, 5.0], "650 to 700": [3.4, 0.278, 1.7, 0.22, 3.0], "700 to 750": [3.3, 0.235, 1.2, 0.19, 2.5], "750 to 800": [2.5, 0.17, 0.6, 0.13, 1.8], "800 to 850": [1.5, 0.092, 0.2, 0.07, 1.1], "850 to 900": [0.6, 0.047, 0.0, 0.03, 0.5], "900 to 950": [0.2, 0.011, 0.0, 0.02, 0.2]}}, "dielectric_response": {"method": "Perturbation theory in r²SCAN+rVV10 by our DFT code, on a shifted 2×2×2 mesh, with the ions' part from the harmonic modes at Γ. One soft mode can dominate that part in a cell, so these are medians over every cell.", "known_error": "These weren't themselves checked against measurements. In 356 oxide cells both constants were a median 2% above those of a method in VASP, whose static constant erred by about 25% against measured oxides. That one was 1.6 to 1.8 times too high for five of nine films with much La or Zr, and only 0.4 to 0.6 of the four highest measured constants, those of Nb₂O₅, SrTa₂O₆, LaLuO₃ and a bismuth borate.", "electronic_dielectric_constant": 5.44, "static_dielectric_constant": 24.8, "mean_born_charges_e": {"Al": 2.81, "Hf": 4.66, "La": 4.24, "N": -3.23, "O": -2.67}}, "run_times": ["r²SCAN+rVV10 relaxation, perturbation theory with a field and Allen–Feldman sums in our DFT code, 6 runs (98 to 101 atoms): 850 to 1,113 s each on 16 vCPUs (AMD EPYC)."]}